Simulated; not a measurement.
{"formula": "TlAcF4", "space_group": "I4_1/amd", "property": "relaxed structure and formation energy", "method": {"name": "r²SCAN", "program": "our DFT code", "known_error": "On oxides and halides in our tests, it missed measured formation enthalpies by 0.07 eV per atom and volumes by 1% on average."}, "notes": ["A learned potential took the relaxation's first steps, and DFT finished it. No distortion of lower symmetry was looked for, except any that an order of spins or orbitals brings, so the crystal may be unstable against one.", "The values with spin–orbit coupling rest on a further run, with no atom moved. All the others leave it out. In our tests on six compounds, our DFT code and VASP differed by 0.01 eV per atom on average in the coupling's effect on the formation energy.", "The hull is built from a list of measured and predicted phases of these elements, in the same method. Most of those were relaxed by a learned potential and then loosely by DFT, which in a few left the potential's cell as it was.", "Without spin–orbit coupling, which lowers free atoms of Tl, Pb, Bi and Po, the cohesive energy is too high.", "The formation energy is relative to hcp Tl, fcc Ac and F₂ molecules.", "Our list of phases has no other structure of this formula, so none was compared.", "Actinium has no stable isotope, so this crystal is radioactive.", "Without spin–orbit coupling, the gap in r²SCAN of a halide of Tl or Pb is typically about 10% too narrow.", "With spin–orbit coupling a gap in r²SCAN is usually too narrow, so it needn't be nearer the real one than the gap without."], "structure": {"origin_choice": 2, "cell": {"a": 6.283, "c": 11.866}, "sites": [["Tl", "4a", 0, 0.75, 0.125], ["Ac", "4b", 0, 0.25, 0.375], ["F", "16f", 0.2896, 0, 0]], "relaxed_in": "r²SCAN", "before_relaxation": {"source": "a calculated one from the Open Quantum Materials Database", "space_group": "I4_1/amd", "origin_choice": 2, "cell": {"a": 6.156, "c": 11.65}, "sites": [["Tl", "4a", 0, 0.75, 0.125], ["Ac", "4b", 0, 0.25, 0.375], ["F", "16f", 0.2848, 0, 0]]}}, "values": {"formation_energy_eV_per_atom": -3.618, "energy_above_hull_meV_per_atom": 61, "cohesive_energy_eV_per_atom": 5.14, "band_gap_eV": 5.0, "gap_is_direct": false, "least_direct_gap_eV": 5.14, "density_g_per_cm3": 7.2, "volume_Å3_per_atom": 19.52, "magnetic_order": "none", "formation_energy_with_spin_orbit_eV_per_atom": -3.581, "band_gap_with_spin_orbit_eV": 4.81, "least_direct_gap_with_spin_orbit_eV": 4.95, "dimensions_of_bonding": 3, "is_polar": false, "nearest_neighbours_Å": {"Ac–F": 2.53, "Tl–F": 2.82}, "neighbours": {"Tl": "8 F at 2.82 Å [TlF₈ cube]", "Ac": "8 F at 2.53 Å [AcF₈ cube]", "F": "2 Ac at 2.53 Å (117° apart) and 2 Tl at 2.82 Å"}, "lowest_mixture_of_other_formulas": [{"formula": "AcF3", "space_group": "P6_3cm", "share_of_atoms": 0.667, "formation_energy_eV_per_atom": -4.577, "structure_is_by_analogy": true}, {"formula": "TlF", "space_group": "Pbcm", "share_of_atoms": 0.333, "formation_energy_eV_per_atom": -1.882, "structure_is_from": "the Materials Project"}], "energy_above_that_mixture_meV_per_atom": 61}, "notes_on_the_results": {"notes": ["Through its 8 F, Tl shares edges with 4 Tl and 8 Ac. Through its 8 F, Ac shares edges with 8 Tl and 4 Ac.", "No moments survive from a start with parallel spins.", "The band gap is indirect, from a point near k = (0.4, 0.4, 0) to a point near k = (0.54, 0, 0). The least direct gap lies at a point near k = (0.5, 0, 0). Here k is in the reciprocal axes of the conventional cell."]}, "run_times": {"relaxation_and_ground_state": ["The learned potential PET-MAD, first guess at the structure, which DFT may not use (12 atoms): 12 s on 4 vCPUs (Intel Xeon).", "Our DFT code, r²SCAN single point, 2 runs (12 atoms): 13 s (32 k-points) and 24 s (36 k-points, spin-polarised) on 4 vCPUs (Intel Xeon).", "Our DFT code, r²SCAN relaxation (12 atoms, 36 k-points, 7 steps): 64 s on 4 vCPUs (Intel Xeon).", "Our DFT code, r²SCAN relaxation (12 atoms, 200 k-points, 2 steps): 6 s on 16 vCPUs (AMD EPYC).", "Our DFT code, r²SCAN single point with band energies, 3 runs (12 atoms, 36 k-points): from 15 s (bands at 11 k-points) to 33 s (bands at 51 k-points) on 4 vCPUs (Intel Xeon), summing to 68 s.", "Our DFT code, r²SCAN+SOC single point with band energies, 2 runs (12 atoms, 32 k-points): 15 s (bands at 13 k-points) and 2.6 min (with a search for the band edges over many further k-points) on 16 vCPUs.", "Together these used 60 vCPU-minutes."]}}